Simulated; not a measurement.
{"formula": "Hf2InN", "space_group": "P6_3/mmc", "property": "surface energy and work function", "of": {"face": "(1 0 -1 1)", "terminations": ["N, with In at 0.23 Å beneath it as cut", "In, with Hf at 0.46 Å beneath it as cut"]}, "method": {"name": "r²SCAN on a slab", "program": "dft", "known_error": "In our r²SCAN tests, work functions were 0.2 eV too low on average and up to 0.7 (37 faces of 16 crystals), and five elements' mean surface energies within 21% of measurement; compounds' are untested."}, "notes": ["The surface stress is rough: in our test on one face of a metal, it went from 0.8 to 1.9 N/m with the mesh and the thickness.", "The cut breaks 22.6 Hf–Hf (3.12 to 3.23 Å), 10.3 Hf–N (2.25 Å), 8.2 Hf–In (3.08 Å) and 8.2 In–In (3.23 Å) bonds per nm², for the two new faces together.", "The slab's two sides differ, so its energy and stress are their means, and any pair of numbers is in the order of the terminations.", "The slab is bare and stoichiometric. A learned potential (PET-OMat) chose its cut and starting positions, from which r²SCAN relaxed it, with its middle held. A reconstruction may have been missed, and no other thickness was tried.", "The values leave out spin–orbit coupling."], "structure": {"cell": {"a": 3.232, "c": 14.799}, "sites": [["Hf", "4f", "1/3", "2/3", 0.5845], ["In", "2c", "1/3", "2/3", 0.25], ["N", "2a", 0, 0, 0]], "relaxed_in": "r²SCAN", "starting_structure": "a calculated one, made by putting other elements into a structure from the Materials Project or the Crystallography Open Database and relaxing it with the learned potential PET-OMat", "slab": {"atoms": 32, "thickness_A": 11.0, "surface_cell": {"a": 3.23, "b": 15.15, "gamma": 83.9}}}, "values": {"mean_surface_energy_J_per_m2": 1.61, "work_function_eV": [4.0, 3.76], "mean_tensile_surface_stress_averaged_over_directions_N_per_m": 1.2, "outer_atoms_move_out_from_slab_middle_A": [{"N": -0.31}, {"In": -0.04}]}, "ground_state": {"method": "r²SCAN", "program": "dft", "energy_above_hull_meV_per_atom": 0, "magnetic_order": "none"}, "notes_on_the_results": {"notes": ["Another cut of this face gives 1.6 J/m²."]}, "run_times": {"this_property": ["The learned potential PET-OMat, first guess at the structure, which DFT may not use (8 atoms): 7 s on 4 vCPUs (Intel Xeon).", "The learned potential PET-OMat, screening and relaxations of candidate slabs, 3 runs (at most 112 atoms): from 17 s (1 face) to 2.5 min (13 faces) on 16 vCPUs, summing to 3.9 min.", "r²SCAN relaxation in a fixed cell, 2 runs (cell with vacuum): 17 s (8 atoms, 144 k-points, 4 steps) and 2.8 min (32 atoms, 36 k-points, 5 steps) on 4 vCPUs.", "r²SCAN relaxation in a fixed cell, 2 runs (cell with vacuum, 6 steps): 2.1 min (32 atoms, 36 k-points) and 3.5 min (64 atoms, 24 k-points) on 16 vCPUs (AMD EPYC).", "r²SCAN single point, 6 runs: from 14 s (8 atoms, 1,445 k-points) to 3.4 min (16 atoms, 816 k-points) on 4 vCPUs, summing to 9.0 min.", "r²SCAN single point, 2 runs (cell with vacuum): 2.0 min (32 atoms, 68 k-points) and 2.9 min (64 atoms, 34 k-points) on 16 vCPUs (AMD EPYC).", "Together these used 4.6 vCPU-hours.", "These runs were for 4 cuts of its faces together."]}}